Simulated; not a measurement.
{"formula": "La8Ru2Zn", "space_group": "C2/m", "property": "Bader charges", "method": {"name": "r²SCAN, with Bader's analysis of the density", "program": "our DFT code", "known_error": "In our tests on over 100 crystals, our DFT code's and VASP's mean charges of an element differed by 0.01 e in the median, and by about 0.3 e at most, in perchlorates, where our DFT code's match a calculation with all the electrons."}, "notes": ["Sites are numbered by element in the order of the structure's list, and are given only where an element's atoms differ by 0.05 e or more.", "A Bader charge is not an oxidation state: in a salt it's usually smaller, and in an alloy it also counts how the atoms share the space.", "Our own script averages the atoms' charges, and gives any maximum of the density on a bond between two like atoms of a non-metal or metalloid to those atoms.", "Electrons between the atoms, as in an electride, count as an atom's unless the density has a maximum there."], "caution": "The crystal's structure or ground state is in some doubt; see the notes after the results.", "values": {"mean_charges_e": {"La": 0.52, "Ru": -1.73, "Zn": -0.7}, "charges_of_unlike_sites_e": {"La1": 0.46, "La2": 0.36, "La3": 0.63}, "mean_basin_volumes_Å3": {"La": 35.9, "Ru": 28.6, "Zn": 24.9}}, "structure": {"cell": {"a": 12.793, "b": 8.731, "c": 7.009, "beta": 109.47}, "sites": [["La", "4i", 0.1187, 0, 0.7035], ["La", "4i", 0.3299, 0, 0.197], ["La", "8j", 0.1184, 0.2982, 0.2826], ["Ru", "4i", 0.1678, 0, 0.3432], ["Zn", "2a", 0, 0, 0]], "relaxed_in": "r²SCAN", "starting_structure": "a calculated one from the Alexandria database"}, "ground_state": {"method": "r²SCAN", "program": "our DFT code", "energy_above_hull_meV_per_atom": 92, "magnetic_order": "ferromagnetic", "kind_of_order_is_decided_in_this_method": false}, "notes_on_the_results": {"notes": ["The remaining notes are on the crystal's structure and ground state.", "The magnetic order is undecided, since the lowest states are too close to rank with confidence. DFT often gives a metal weak moments that the real one lacks, so this one's may not be real."]}, "run_times": {"this_property": ["Our DFT code, r²SCAN single point with Bader charges (11 atoms, 252 k-points, spin-polarised): 2.7 min on 16 vCPUs (Intel Xeon)."]}}